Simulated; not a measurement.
{"formula": "YFe", "space_group": "R-3m", "property": "Bader charges", "method": {"name": "r²SCAN+rVV10, with Bader's analysis of the density", "program": "our DFT code", "known_error": "In our tests on over 100 crystals, our DFT code's and VASP's mean charges of an element differed by 0.01 e in the median, and by about 0.3 e at most, in perchlorates, where our DFT code's match a calculation with all the electrons."}, "notes": ["A Bader charge is not an oxidation state: in a salt it's usually smaller, and in an alloy it also counts how the atoms share the space.", "Our own script averages the atoms' charges, and gives any maximum of the density on a bond between two like atoms of a non-metal or metalloid to those atoms.", "Electrons between the atoms, as in an electride, count as an atom's unless the density has a maximum there.", "The remaining notes are on the crystal's structure and ground state.", "r²SCAN puts the magnetic metals Cr, Fe and Co too low in energy beside many of their compounds, so one that has been made can seem unstable, most of all where that element is among its competing phases.", "r²SCAN+rVV10 can give a metal moments that are too large, or that the real one lacks, and can choose the wrong order."], "caution": "The crystal's structure or ground state is in some doubt; see the notes after the results.", "values": {"mean_charges_e": {"Y": 1.24, "Fe": -1.24}, "mean_basin_volumes_Å3": {"Y": 22.7, "Fe": 23.4}}, "structure": {"cell": {"a": 4.003, "c": 19.921}, "sites": [["Y", "6c", 0, 0, 0.0911], ["Fe", "6c", 0, 0, 0.3249]], "relaxed_in": "r²SCAN+rVV10", "starting_structure": "a calculated one, made by putting other elements into a structure from the Materials Project or the Crystallography Open Database and relaxing it with the learned potential PET-OMat"}, "ground_state": {"method": "r²SCAN+rVV10", "program": "our DFT code", "energy_above_hull_meV_per_atom": 170, "magnetic_order": "ferromagnetic"}, "notes_on_the_results": {"notes": ["The remaining notes are on the crystal's structure and ground state.", "Another structure of this formula, one built by analogy in space group Pnma, lies 35 meV per atom below the crystal."]}, "run_times": {"this_property": ["Our DFT code, r²SCAN+rVV10 single point with Bader charges (4 atoms, 2,704 k-points, spin-polarised): 36 s on 16 vCPUs (AMD EPYC)."]}}